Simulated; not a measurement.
{"formula": "Ta2NiAs", "space_group": "Amm2", "property": "orbital make-up of the electronic states", "method": {"name": "r²SCAN, with Löwdin's projections of the states", "program": "our DFT code", "known_error": "In our tests on 61 crystals, our DFT code and VASP agreed within 0.05 eV on a centre and 1 point on a share nine times in ten, but another choice of orbitals often changes a share by 10 to 60% of itself, and typically moves a centre by 0.1 eV, or by 0.3 for an early metal's d and 0.7 for a metal's p."}, "notes": ["Our DFT code projects the states on free atoms' orbitals, made orthogonal by Löwdin's method, and our own script averages over energy, so counts and shares are approximate.", "A shell's centre is the mean energy of the middle 80% of its filled states, over all its element's atoms, and its marks are the means around their 10% and 90% points. Its count includes its share of the bonds, so a formally empty shell has one too.", "Energies are from the Fermi level, and states are counted down to −12 eV, or −17 for Ta 5d, As 4s and As 4p. A shell may have gaps between its marks, so its centre is a mean and needn't be a level. Weight in a distant band can pull a mark far out, and the centre too.", "Densities of states are of both spins, and are converged to about 5%, except beside narrow peaks and in dips. Those at the Fermi level are averaged over about 0.1 eV, so beside a steep edge they take in its tail.", "The rest of the states lies in shells that aren't named, such as most elements' outer s, or in no orbital, as between the atoms. Most metals' empty p shells aren't projected on, so their neighbours' counts and shares take in part of that weight.", "These states are calculated without spin–orbit coupling, which would split Ta 5d."], "structure": {"cell": {"a": 3.606, "b": 3.431, "c": 9.812}, "sites": [["Ta", "2a", 0, 0, 0], ["Ta", "2b", 0.5, 0, 0.3232], ["Ni", "2a", 0, 0, 0.7371], ["As", "2b", 0.5, 0, 0.5967]], "relaxed_in": "r²SCAN", "starting_structure": "a calculated one from the Alexandria database"}, "values": {"filled_shells": {"Ta 5d": {"electrons_per_atom": 4.1, "centre_eV": -2.74, "lower_mark_eV": -6.5, "upper_mark_eV": -0.5}, "Ni 3d": {"electrons_per_atom": 8.8, "centre_eV": -2.5, "lower_mark_eV": -4.2, "upper_mark_eV": -1.0}, "As 4s": {"electrons_per_atom": 1.4, "centre_eV": -13.16, "lower_mark_eV": -14.0, "upper_mark_eV": -9.2}, "As 4p": {"electrons_per_atom": 3.7, "centre_eV": -5.41, "lower_mark_eV": -7.4, "upper_mark_eV": -2.2}}, "states_at_the_fermi_level_per_eV_per_atom": 0.43, "mean_states_per_eV_per_atom_in_ranges_from_the_fermi_level": {"−1.5 to 0 eV": 0.81, "−0.3 to 0 eV": 0.56, "0 to 0.3 eV": 0.37, "0 to 1.5 eV": 0.43}, "shares_at_the_fermi_level_percent": {"Ta 5d": 66, "Ni 3d": 23, "As 4p": 4, "the rest": 6}, "states_at_the_fermi_level_per_eV_per_atom_of_its_element": {"Ta 5d": 0.57, "Ni 3d": 0.41, "As 4s": 0.008, "As 4p": 0.062}}, "ground_state": {"method": "r²SCAN", "program": "our DFT code", "energy_above_hull_meV_per_atom": 60, "magnetic_order": "none"}, "notes_on_the_results": {"notes": ["Within 1.5 eV of the Fermi level the density of states, per eV and atom and averaged over about 0.1 eV, is highest (1.18) at −1.15 eV. Within 1.5 eV of the Fermi level it is lowest (0.20) at +0.65 eV.", "The remaining notes are on the crystal's structure and ground state.", "Another structure of this formula, one from Alexandria in space group P2_1/m, lies 31 meV per atom below the crystal."]}, "run_times": {"this_property": ["Our DFT code, r²SCAN single point with density of states (4 atoms, 1,210 k-points, 7,200-point k-mesh for the density of states): 18 s on 16 vCPUs (AMD EPYC)."]}}